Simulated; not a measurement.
{"formula": "Ba2CuO2F2", "space_group": "I4/mmm", "property": "magnetic ground state among collinear orders", "method": {"name": "r²SCAN+U (U = 3 eV on Cu)", "program": "dft", "known_error": "It can choose the wrong order, or give one to a crystal that really has none, and on three antiferromagnets of divalent Cu in our tests, r²SCAN with a U made the strongest coupling 1.3 to 1.9 times the measured one. Its competing phases and elements may have used any of our builds. Put on one zero, their energies agreed within 0.13 meV per atom in nine of ten, but about one magnetic run in fifty ended in another state."}, "notes": ["The moments are spins alone, and a site's is that within a sphere whose radius is about 0.4 of its atom's shortest bond.", "In our tests on ten oxides and oxychlorides of divalent Cu, the gap in r²SCAN with a U missed measured ones by 0.4 eV on average, and was from 1.0 too narrow to 0.4 too wide."], "caution": "Some of these results are doubtful; see the notes after them.", "structure": {"cell": {"a": 4.093, "c": 14.111}, "sites": [["Ba", "4e", 0, 0, 0.3669], ["Cu", "2a", 0, 0, 0], ["O", "4c", 0, 0.5, 0], ["F", "4d", 0, 0.5, 0.25]], "relaxed_in": "r²SCAN+U (U = 3 eV on Cu)", "starting_structure": "a calculated one from the Alexandria database"}, "values": {"magnetic_order": "antiferromagnetic", "kind_of_order_is_decided_in_this_method": true, "net_moment_μB_per_formula_unit": 0.0, "site_moments_μB": {"Cu": [0.52, -0.52]}, "list_of_orders": [{"order": "the ground state's order (spins opposed in all of the Cu–Cu pairs at 4.09 Å and half at 7.63 Å)", "energy_meV_per_magnetic_atom": -100}, {"order": "spins opposed in half of the Cu–Cu pairs at 4.09 Å and half at 7.63 Å", "energy_meV_per_magnetic_atom": -30}, {"order": "spins opposed in none of the Cu–Cu pairs at 4.09 Å and all at 7.63 Å (0.3 μB on Cu)", "energy_meV_per_magnetic_atom": 0.0}, {"order": "parallel spins (0.3 μB on Cu)", "energy_meV_per_magnetic_atom": 0}]}, "ground_state": {"method": "r²SCAN+U", "program": "dft", "energy_above_hull_meV_per_atom": 74}, "notes_on_the_results": {"notes": ["By their coarse meshes of k-points, the list's energies can be several meV off.", "Spins are opposed in all of the Cu–Cu pairs at 4.09 Å and in none at 5.79 Å. The spins form alternating (110) layers, 2.9 Å apart. The pairs that O bridges at over 140° are Cu–O–Cu at 4.09 Å (180°), all opposed.", "This is the lowest state found from seven collinear starts. The list's distances and energies, per Cu, are from rougher runs with fewer k-points, on the structure relaxed from parallel spins. With the full k-points, and relaxed only where that promised a gain, this state lies 110 meV per Cu below the state without moments. Relaxing this order promised next to no gain, so its structure is the one to which the parallel start relaxed. The list leaves out the state without moments, which lies at +48. In the list, the states at 0.0 and 0 are metals.", "The electrons with a U may settle in several states, and this is the lowest that a search found in this cell."]}}